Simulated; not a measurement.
{"formula": "SrC4O4·3H2O", "space_group": "P-1", "property": "refractive index and optical absorption", "method": {"name": "r²SCAN+rVV10 by independent particles, moved to HSE06's gap, without excitons, local fields, phonons or spin–orbit coupling", "program": "dft", "known_error": "In our tests on 54 crystals with direct gaps over 1.2 eV, it missed the refractive index measured below the gap by 3% on average, while Abbe numbers were about a quarter too high, and absorption near the edge was often only half the measured."}, "notes": ["Local fields would lower the index and the absorption most for light polarised perpendicular to its layers. In our tests on four layered semiconductors, that index less the one within the layers was 0.2 to 0.6 too high, so a large birefringence may be half the real one, and a small one many times too small or of the wrong sign.", "The onsets share the error of HSE06's gap. In our tests on 150 semiconductors to which it gave 1 to 4 eV, HSE06 missed the measured gap by 0.3 eV on average, and was up to about 1 eV too narrow in ionic ones.", "Coordinates of k are in the reciprocal axes of the conventional cell.", "The remaining notes are on the crystal's structure and ground state.", "The gap in r²SCAN+rVV10 is typically 20 to 30% too narrow, by our tests."], "structure": {"cell": {"a": 6.571, "b": 7.973, "c": 8.1, "alpha": 117.95, "beta": 95.48, "gamma": 104.98}, "sites": [["Sr", "2i", 0.0623, 0.2204, 0.3065], ["H", "2i", 0.207, 0.9134, 0.4705], ["H", "2i", 0.3147, 0.9342, 0.0548], ["H", "2i", 0.3535, 0.1058, 0.0073], ["H", "2i", 0.3694, 0.0465, 0.6779], ["H", "2i", 0.4796, 0.8018, 0.5415], ["H", "2i", 0.4931, 0.6099, 0.3769], ["C", "2i", 0.102, 0.3126, 0.8317], ["C", "2i", 0.1734, 0.4826, 0.7977], ["C", "2i", 0.2397, 0.444, 0.031], ["C", "2i", 0.3151, 0.609, 0.9937], ["O", "2i", 0.0256, 0.866, 0.2644], ["O", "2i", 0.128, 0.5107, 0.6611], ["O", "2i", 0.2395, 0.0113, 0.0228], ["O", "2i", 0.2714, 0.4233, 0.1737], ["O", "2i", 0.2739, 0.9086, 0.5814], ["O", "2i", 0.4168, 0.2695, 0.5006], ["O", "2i", 0.4448, 0.7889, 0.0906]], "relaxed_in": "r²SCAN+rVV10", "starting_structure": "a calculated one from the Materials Cloud three-dimensional crystals database, as copied in the data set Massive Atomic Diversity"}, "values": {"refractive_index_at_long_wavelengths": 1.74, "electronic_permittivity": 3.03, "refractive_index_at_589_nm": 1.79, "refractive_index_at_589_nm_by_polarisation": {"at 22° from a": 1.52, "at 19° from c": 1.91, "at 42° from b": 1.92}, "birefringence_at_long_wavelengths": 0.344, "birefringence_at_589_nm": 0.399, "abbe_number": 19, "onset_of_direct_absorption_at_1_per_μm_eV": 4.07, "onset_above_band_gap_eV": 0.2, "onset_of_direct_absorption_at_10_per_μm_eV": 4.69, "direct_absorption_at_589_nm_per_μm": 0, "efficiency_of_an_ideal_solar_cell_0.5_μm_thick_by_direct_absorption_percent": 0.0}, "ground_state": {"method": "r²SCAN+rVV10", "program": "dft", "energy_above_hull_meV_per_atom": 165, "magnetic_order": "none"}, "notes_on_the_results": {"notes": ["Every transition is moved up by 0.94 eV, which makes the least direct gap 3.93 eV, as in HSE06. The band gap in HSE06 is 3.87 eV, and without phonons nothing is absorbed between the two.", "The transition across r²SCAN+rVV10's least direct gap, at the zone-boundary point k = (0.5, −0.5, 0.5), is forbidden or nearly so: its Kane energy 2|p|²/m is under 0.01 eV. The first transition at that point whose mean Kane energy is 1 eV or more lies 0.85 eV higher.", "Some polarisation reaches 1 per μm at 4.01 eV, and at 4.77 eV all of them do, a spread of 0.76 eV. The first polarisation lies at 53° from c and the last at 25° from a, 84° apart.", "Up to 11 eV, the mean ε₂, smoothed by 0.1 eV, has peaks of 11 at 5.0 eV and 3.3 at 8.1 eV.", "The remaining notes are on the crystal's structure and ground state.", "Another structure of this formula, in space group P2_1, lies 45 meV per atom below the crystal."]}, "run_times": {"this_property": ["HSE06 single point with band energies (36 atoms, 36 k-points, bands at 7 k-points): 19 s on 16 vCPUs (AMD EPYC).", "r²SCAN+rVV10 single point with independent-particle optics (36 atoms, 64 k-points, 170 bands, k·p interpolation between the k-points): 37 s on 16 vCPUs (AMD EPYC).", "r²SCAN+rVV10 single point with independent-particle optics (36 atoms, 64 k-points, 1 k-point for the optics, 61 empty bands): 27 s on 16 vCPUs (AMD EPYC).", "Together these used 22 vCPU-minutes."]}}